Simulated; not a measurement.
{"formula": "Cu6GaO8Cl", "space_group": "Fm-3m", "property": "refractive index and optical absorption", "method": {"name": "r²SCAN by independent particles, moved to HSE06's gap, without excitons, local fields, phonons or spin–orbit coupling", "program": "dft", "known_error": "We have no test on magnets, and in our tests on 54 other crystals with direct gaps over 1.2 eV, it missed the refractive index measured below the gap by 3% on average."}, "notes": ["The onsets share the error of HSE06's gap. In our tests on nine magnetic oxides of copper, HSE06's gap was always wider than the measured one, by 1.4 eV on average.", "The remaining notes are on the crystal's structure and ground state.", "r²SCAN can choose the wrong magnetic order, or give one to a crystal that really has none."], "caution": "Some of these results are doubtful; see the notes after them.", "structure": {"cell": {"a": 8.971}, "sites": [["Cu", "24d", 0, 0.25, 0.25], ["Ga", "4a", 0, 0, 0], ["Cl", "4b", 0.5, 0.5, 0.5], ["O", "32f", 0.1389, 0.1389, 0.1389]], "relaxed_in": "r²SCAN", "starting_structure": "a calculated one, made by putting other elements into a structure from the Materials Project or the Crystallography Open Database and relaxing it with the learned potential PET-OMat"}, "values": {"refractive_index_at_long_wavelengths": 4.49, "electronic_permittivity": 20.1, "refractive_index_at_589_nm": 2.21, "abbe_number": null, "onset_of_direct_absorption_at_1_per_μm_eV": 0.61, "onset_above_band_gap_eV": 0.0, "onset_of_direct_absorption_at_10_per_μm_eV": 0.68, "direct_absorption_at_589_nm_per_μm": 15, "efficiency_of_an_ideal_solar_cell_0.5_μm_thick_by_direct_absorption_percent": 19.2}, "ground_state": {"method": "r²SCAN", "program": "dft", "energy_above_hull_meV_per_atom": 0, "magnetic_order": "antiferromagnetic"}, "notes_on_the_results": {"notes": ["Every transition is moved up by 0.46 eV, which makes the least direct gap 0.61 eV, as in HSE06. That is also its band gap.", "The transition across r²SCAN's least direct gap is weak: its Kane energy 2|p|²/m is 0.06 eV, as a mean over polarisations. No transition at that point up to 3.0 eV higher has a mean Kane energy of 1 eV. But absorption is strong just above that gap, so the transition across the least direct gap doesn't describe the edge.", "The polarisations' onsets lie close together: their spread, from where one reaches 1 per μm to where all do, is 0.03 eV.", "Up to 8 eV, the mean ε₂, smoothed by 0.1 eV, has peaks of 34 at 0.8 eV, 7.3 at 3.0 eV and 4.9 at 7.3 eV.", "Light of 589 nm lies above the direct gap, so the index there is the real part of a complex one, which we haven't tested and which can change fast with the wavelength. The mean index rises by 0.7257 from 656 to 486 nm, for an Abbe number of 1.7, which doesn't count, since the crystal absorbs at or near those wavelengths.", "Sunlight (AM1.5G) offers 61.9 mA/cm² above the band gap of 0.61 eV, of which a film 500 nm thick on a mirror, with no reflection at its front, absorbs 61.8. With only the radiative loss of a perfect absorber with that gap, a film's efficiency would be 19.2%. That is as uncertain as the absorption near the edge.", "The shift exceeds the gap that it corrects, so the strength of the absorption near the edge is uncertain. Where that absorption is strong, the index is uncertain too, even at long wavelengths. In a magnet one shift for all transitions is crude, and those within an ion's own shell, which colour many such crystals, are missing. Its magnetic order, with its orbitals, has less symmetry than the given structure, and so adds to any difference between polarisations. Domains, or warmth, would average that part out.", "The order of its spins splits polarisations that the given structure makes alike, so the spread of the onsets is unsure, and the birefringence may owe something to that order.", "The remaining notes are on the crystal's structure and ground state.", "In its magnetic order, a distortion strains the crystal by up to 1.4% and shifts atoms by up to 0.08 Å, which is averaged out in the structure that is given.", "Without a U, the gap in r²SCAN of a compound with moments on an open d shell can be several times too narrow."]}, "run_times": {"this_property": ["HSE06 single point with band energies, 3 runs (32 atoms, 24 k-points, spin-polarised): from 56 s (bands at 3 k-points) to 90 s (bands at 8 k-points) on 32 vCPUs (AMD EPYC), summing to 3.9 min.", "PBEsol+U single point, 2 runs (32 atoms, 9 k-points, spin-polarised): 18 to 19 s each on 4 vCPUs (Intel Xeon 6975P-C).", "PBEsol+U search for the lowest filling of the orbitals (32 atoms, 9 k-points, spin-polarised, light settings): 51 s on 4 vCPUs (Intel Xeon 6975P-C).", "r²SCAN single point with independent-particle optics (32 atoms, 256 k-points, 266 bands, k·p interpolation between the k-points, spin-polarised): 6.0 min on 16 vCPUs (AMD EPYC).", "r²SCAN single point with independent-particle optics (32 atoms, 256 k-points, 1 k-point for the optics, 36 empty bands, spin-polarised): 3.6 min on 16 vCPUs (AMD EPYC).", "Together these used 4.7 vCPU-hours."]}}